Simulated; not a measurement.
{"formula": "K3LiMn2Cl9", "space_group": "P-3m1", "property": "magnetic ground state among collinear orders", "method": {"name": "r²SCAN+U (U = 1.7 eV on Mn)", "program": "dft", "known_error": "On oxides and halides with a U in our tests, it told rightly whether a magnet has a net moment or is an antiferromagnet in 158 of 184, missed measured ordered moments by 0.3 μB on average, and gave an order to 10 of 11 that really have none. Its competing phases and elements may have used any of our builds. Put on one zero, their energies agreed within 0.13 meV per atom in nine of ten, but about one magnetic run in fifty ended in another state."}, "notes": ["The moments are spins alone, and a site's is that within a sphere whose radius is about 0.4 of its atom's shortest bond.", "The polarisation is averaged over about 0.1 eV."], "caution": "Some of these results are doubtful; see the notes after them.", "values": {"magnetic_order": "ferromagnetic", "kind_of_order_is_decided_in_this_method": true, "net_moment_μB_per_formula_unit": 9.0, "magnetisation_T": 0.29, "site_moments_μB": {"Mn": 4.18}, "spin_polarisation_at_fermi_level_percent": 100, "whole_band_gap_of_the_insulating_spin_eV": 4.25, "list_of_orders": [{"order": "parallel spins", "energy_meV_per_magnetic_atom": 0}, {"order": "spins opposed in none of the Mn–Mn pairs at 5.01 Å and all at 6.92 Å", "energy_meV_per_magnetic_atom": 6.3}, {"order": "spins opposed in 1/6 of the Mn–Mn pairs at 5.01 Å and 1/3 at 6.92 Å", "energy_meV_per_magnetic_atom": 33}, {"order": "spins opposed in 1/3 of the Mn–Mn pairs at 5.01 Å and 1/3 at 6.92 Å", "energy_meV_per_magnetic_atom": 69}, {"order": "spins opposed in all of the Mn–Mn pairs at 5.01 Å and none at 6.92 Å", "energy_meV_per_magnetic_atom": 200}]}, "structure": {"cell": {"a": 6.983, "c": 8.607}, "sites": [["K", "1a", 0, 0, 0], ["K", "2d", "1/3", "2/3", 0.3492], ["Li", "1b", 0, 0, 0.5], ["Mn", "2d", "1/3", "2/3", 0.827], ["Cl", "3e", 0.5, 0, 0], ["Cl", "6i", 0.1679, 0.8321, 0.6731]], "relaxed_in": "r²SCAN+U (U = 1.7 eV on Mn)", "starting_structure": "a calculated one from the Alexandria database"}, "ground_state": {"method": "r²SCAN+U", "program": "dft", "energy_above_hull_meV_per_atom": 18}, "notes_on_the_results": {"notes": ["By their coarse meshes of k-points, the list's energies can be several meV off.", "The pairs that Cl bridges at over 140° are Mn–Cl–Mn at 5.01 Å (180°).", "This is the lowest state found from nine collinear starts. The list's distances and energies, per Mn, are from rougher runs with fewer k-points, on the structure relaxed from parallel spins. With the full k-points, and relaxed only where that promised a gain, the best other state lies 4.5 meV per Mn higher. The list leaves out further states, from +75 up.", "The electrons with a U may settle in several states, and this is the lowest that a search found in this cell.", "The ground state's Fermi level lies about 0.3 eV below a gap of about 3.1 eV, with 1 hole between them for every 15 atoms. It is a half-metal, with its gap in the minority spin.", "The crystal comes out as a metal with its U, which suits insulators: a U favours moments, and an order of charges or orbitals that would open a gap can be missed."]}}